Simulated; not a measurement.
{"formula": "Y5Ru4Rh", "space_group": "P4/mmm", "property": "relaxed structure and formation energy", "method": {"name": "r²SCAN", "program": "dft", "known_error": "On alloys and other crystals with few anions or none in our tests, it missed measured formation enthalpies by 0.05 eV per atom and volumes by 1.5% on average. Its competing phases and elements may have used any of our builds. Put on one zero, their energies agreed within 0.13 meV per atom in nine of ten, but about one magnetic run in fifty ended in another state."}, "notes": ["A learned potential took the relaxation's first steps, and DFT finished it. No distortion of lower symmetry was looked for, except any that an order of spins or orbitals brings, so the crystal may be unstable against one.", "The hull is built from a list of measured and predicted phases of these elements, in the same method. Most of those were relaxed by a learned potential and then loosely by DFT, which in a few left the potential's cell as it was.", "In our tests the cohesive energies of 22 transition metals missed by 0.4 eV per atom on average, and a compound carries its elements' errors in proportion.", "The states at the Fermi level are averaged over about 0.1 eV.", "A label such as Y1 counts that element's sites, in the structure's order.", "The formation energy is relative to hcp Y (ferromagnetic in r²SCAN, unlike the real metal; the moments lower that metal by about 40 meV per Y atom), hcp Ru and fcc Rh.", "Our list of phases has no other structure of this formula, so none was compared."], "values": {"formation_energy_eV_per_atom": -0.417, "energy_above_hull_meV_per_atom": 22, "cohesive_energy_eV_per_atom": 5.54, "band_gap_eV": 0.0, "states_at_fermi_level_per_eV_per_atom": 0.53, "unenhanced_sommerfeld_coefficient_mJ_per_K2_per_mol_of_atoms": 1.24, "density_g_per_cm3": 8.07, "volume_Å3_per_atom": 19.58, "magnetic_order": "none", "dimensions_of_bonding": 3, "is_polar": false, "nearest_neighbours_Å": {"Y–Ru": 2.91, "Y–Rh": 2.96}, "neighbours": {"Y1": "8 Ru at 2.94 Å and 6 Y (2 at 3.38 and 4 at 3.40 Å)", "Y2": "8 Ru (4 at 2.94 and 4 at 2.96 Å) and 6 Y (1 at 3.37, 1 at 3.38 and 4 at 3.40 Å)", "Y3": "4 Ru at 2.91 Å, 4 Rh at 2.96 Å and 6 Y (1 at 3.37, 4 at 3.40 and 1 at 3.46 Å)", "Ru1": "8 Y at 2.94 Å and 6 Ru (1 at 3.39, 4 at 3.40 and 1 at 3.41 Å)", "Ru2": "8 Y (4 at 2.91 and 4 at 2.96 Å), 1 Rh at 3.38 Å and 5 Ru (4 at 3.40 and 1 at 3.41 Å)", "Rh": "8 Y at 2.96 Å, 2 Ru at 3.38 Å and 4 Rh at 3.40 Å"}, "lowest_mixture_of_other_formulas": [{"formula": "Y3Ru2", "space_group": "I4/mmm", "share_of_atoms": 0.438, "formation_energy_eV_per_atom": -0.331, "structure_is_by_analogy": true}, {"formula": "Y3RuRh2", "space_group": "Cmmm", "share_of_atoms": 0.3, "formation_energy_eV_per_atom": -0.706, "structure_is_from": "Alexandria"}, {"formula": "YRu2", "space_group": "P6_3/mmc", "share_of_atoms": 0.263, "formation_energy_eV_per_atom": -0.314, "structure_is_from": "the Materials Project"}], "energy_above_that_mixture_meV_per_atom": 22}, "structure": {"cell": {"a": 3.398, "c": 16.959}, "sites": [["Y", "1a", 0, 0, 0], ["Y", "2g", 0, 0, 0.1993], ["Y", "2g", 0, 0, 0.398], ["Ru", "2h", 0.5, 0.5, 0.0998], ["Ru", "2h", 0.5, 0.5, 0.3008], ["Rh", "1d", 0.5, 0.5, 0.5]], "relaxed_in": "r²SCAN", "before_relaxation": {"source": "a calculated one from the Alexandria database", "space_group": "P4/mmm", "cell": {"a": 3.417, "c": 17.08}, "sites": [["Y", "1a", 0, 0, 0], ["Y", "2g", 0, 0, 0.1992], ["Y", "2g", 0, 0, 0.3972], ["Ru", "2h", 0.5, 0.5, 0.0996], ["Ru", "2h", 0.5, 0.5, 0.3005], ["Rh", "1d", 0.5, 0.5, 0.5]]}}, "notes_on_the_results": {"notes": ["No lower state came from starting with parallel or opposed spins."]}, "run_times": {"relaxation_and_ground_state": ["The learned potential PET-MAD, first guess at the structure, which DFT may not use (10 atoms): 18 s on 4 vCPUs (AMD EPYC).", "r²SCAN single point, 9 runs (10 atoms): from 15 s (400 k-points) to 40 s (256 k-points, spin-polarised, light settings) on 4 vCPUs, summing to 3.3 min.", "r²SCAN single point, 2 runs (20 atoms, 128 k-points, spin-polarised, light settings): 12 to 22 s each on 16 vCPUs.", "r²SCAN relaxation (10 atoms, 256 k-points, 4 steps): 11 s on 16 vCPUs (AMD EPYC).", "r²SCAN single point with band energies (10 atoms, 256 k-points, bands at 126 k-points): 9 s on 16 vCPUs (AMD EPYC).", "Together these used 29 vCPU-minutes."]}}